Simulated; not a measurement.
{"formula": "YCuGa2", "space_group": "R-3m", "property": "optical response and colour of a metal", "method": {"name": "r²SCAN", "program": "dft", "known_error": "In our tests on 21 metals, its reflectance near 633 nm missed the measured one by 4 percentage points in the median, but by 19 to 28 in copper, TiN and AuAl₂, and in an earlier test by 38 in VN."}, "notes": ["The spectrum is that of independent particles, without local fields or spin–orbit coupling. The free electrons' damping isn't calculated, but taken as 0.1 eV. The transitions between bands are smeared by 0.1 eV, and their lifetimes, which would smooth peaks and dips, are left out.", "A reflectance is a flat surface's at normal incidence, and the colour is that of its mirror reflection in daylight. They and ε are means over polarisations. The film is free-standing and has that mean ε, and the sunlight is AM1.5G. The sphere is far smaller than the wavelength, and a value for a range is a mean over photon energy. The dip is the lowest clear local minimum from 390 to 750 nm, and its place is only rough.", "r²SCAN puts the filled d bands of Cu too high, so any transitions from them begin too low, in a true metal by some tenths of an eV.", "The lowest plasmon is taken as the first energy at which ε₁ rises through zero with an ε₂ under 2, or under 5 if that zero is sharp. The strongest peak of energy loss can lie far higher. Over 8 eV ε₁ often grazes zero, so the plasmon can be many eV wide, and another zero could have counted. Its energy hasn't been tested against measurement."], "values": {"unscreened_plasma_energy_of_free_electrons_eV": 5.38, "least_unscreened_plasma_energy_over_polarisations_eV": 4.69, "polarisation_of_plasmon_and_onset": "across c", "lowest_plasmon_eV": 13.72, "interband_onset_eV": null, "reflectance_percent": {"450 nm": 39, "550 nm": 41, "633 nm": 46, "650 nm": 47}, "permittivity_at_633_nm": {"ε1": -0.77, "ε2": 11}, "dip_in_reflectance": {"wavelength_nm": 480, "reflectance_percent": 38}, "interband_ε2": {"0.5 eV": 21, "0.75 eV": 25, "1 eV": 22, "1.25 eV": 17, "1.5 eV": 14, "2 eV": 10, "3 eV": 12, "5 eV": 8.3}, "plasmonic_quality_−ε1/ε2_at_633_nm": 0.07, "colour_CIELAB": {"L*": 70, "a*": 3, "b*": 2, "C*": 4}, "sunlight_absorbed_by_an_opaque_piece_percent": 45, "daylight_through_a_10_nm_film_percent": 40, "width_of_hyperbolic_range_eV": 0.0, "absorption_of_a_small_sphere_in_water_um2_per_um3": {"400 to 700 nm": 17, "700 to 1350 nm": 8.3}, "mean_interband_ε2_from_800_to_2500_nm": 20}, "structure": {"cell": {"a": 4.099, "c": 15.376}, "sites": [["Y", "3a", 0, 0, 0], ["Cu", "3b", 0, 0, 0.5], ["Ga", "6c", 0, 0, 0.2129]], "relaxed_in": "r²SCAN", "starting_structure": "a calculated one from the Alexandria database"}, "ground_state": {"method": "r²SCAN", "program": "dft", "energy_above_hull_meV_per_atom": 51, "magnetic_order": "none"}, "notes_on_the_results": {"notes": ["The free electrons' plasma energy is 5.38 eV (5.7 across c and 4.7 along c). The plasmon is given for light polarised across c, where the crystal conducts best. That polarisation's ε₁ first rises through zero at 2.17 eV, but with an ε₂ of 11 that is too damped to count as a plasmon. The lowest zero that is sharp, or has little loss, is the plasmon at 13.72 eV.", "Up to 8 eV, the mean ε₂ of the transitions between bands has a local peak of 16 at 3.4 eV. For light polarised across c, the ε₂ of the transitions between bands is already over 1 at 0.3 eV, the lowest energy that is looked at, so no onset is given. A clear window, in which it stays under 1 just above the plasmon, is looked for only where the plasmon lies under 5 eV.", "At 633 nm, by axis, ε is −3.6 + 12i across c and 4.9 + 8.9i along c. Depending on the polarisation, it reflects 52% across c and 34% along c, a contrast of 18 points.", "The absorption of a small sphere of it in water has no strong, clear peak between 0.5 and 5 eV, but rises to 63 μm² per μm³ by 5 eV. The sphere's plasmon needs ε₁ near −3.5 and a small ε₂.", "From 1.60 eV to 2.17 eV, ε₁ is negative for one polarisation and positive for another, and that is the widest of several such stretches. But to count as hyperbolic it has to be larger in size than ε₂ in both, and no such range is 0.05 eV wide. Within that stretch it comes nearest at 1.78 eV, where ε is −5.2 + 14i across c and 3.1 + 8.2i along c.", "The remaining notes are on the crystal's structure and ground state.", "The crystal lies 51 meV per atom above another structure of this formula, one built by analogy with a form of CeCuGa₂, in space group Cmcm."]}, "run_times": {"this_property": ["r²SCAN single point with independent-particle optics (4 atoms, 972 k-points, 57 bands, k·p interpolation between the k-points): 51 s on 4 vCPUs (Intel Xeon)."]}}